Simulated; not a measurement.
{"material": "amorphous Nb₀.₆Si₀.₄O₂.₃ on monolayer MoTe₂", "family": "amorphous insulators on monolayer channels", "design": {"channel": "MoTe2", "host": "Nb", "guest": "Si", "share": 0.4, "nitrogen": 0}, "what": "one periodic stack of amorphous Nb₀.₆Si₀.₄O₂.₃ and monolayer MoTe₂, with two interfaces", "formula": "Mo12Nb26H8O103Si17Te24", "method": "A stack is periodic, with one perfect trigonal prismatic sheet of 12 formula units between the two faces of a film of the insulator. The film was melted and quenched alone by the learned potential PET-MAD, with every mass set to 25 u, and four hydrogens on each face, which extra anions balance (two H₂O in an oxide). Restraints kept it within 21 Å, the anions apart, and each hydrogen on an anion near its face. That potential, with D3's dispersion, laid the sheet on the film and set the stack's height. Then r²SCAN+rVV10 relaxed its atoms for up to about eight steps at Γ, and r²SCAN at one other k-point lined up the sheet and the film's middle by the potentials at their atoms. The insulator's edges are medians over 6 cells of the glass alone, which PET-MAD quenched and r²SCAN relaxed. They are from PBE0 with 1/ε∞ of exact exchange, in one snapshot of PET-MAD's zero-point and 300 K vibrations. The sheet is cut from the 2H crystal, as r²SCAN+rVV10 relaxes that. Its edges are the free sheet's in HSE06, each moved as spin–orbit coupling moves r²SCAN's. The code is our DFT code, but for the crystal, the spin–orbit shifts and the glass's ε∞, which are VASP's. VASP is version 6.6.1, in our patched build r9 for the channel, and our patched build r10 for the permittivity. Stacks and cells of the glass are tested by their structures, with limits of our own, and those that fail are left out of the means. A stack fails if its film flew apart in the melt, if its film is polarised, if it holds a molecule of N₂, or if it partly crystallised. A cell of the glass fails for either of the last two reasons, and also counts as partly crystallised if neighbouring cations' bond-order vectors q₆ overlap by over 0.5 on average. One with a bond between two anions is also run in r²SCAN on 2×2×2 k-points, and fails unless it has a gap of at least 0.5 eV there. Any that fail several tests are counted under only one. The method's own check against measurements was made without these tests. A film counts as polarised if its ions' formal charges, such as −2 for O, add up to a dipole of over 15 e Å, or if its potential varies by over 1 eV with depth. That potential is r²SCAN's at the atoms, less the bulk glass's, averaged over each of six layers 3 Å deep, and without the part that the two surfaces share in the median of this design's films. In 1 of the 6 cells of the glass that count, the relaxation stopped with a force of over 0.1 eV/Å left. The largest is 0.11 eV/Å. In 5 of the 6 cells of the glass that count, the conduction edge passes over a different number of empty levels in the snapshot than at rest, so its shift with the vibrations is partly a change of level. PET-MAD gives forces in two ways, as the gradient of its energy and by a quicker direct prediction, which needn't agree with it. The glass alone was quenched with the gradient. The stacks, and the glasses in the method's own check against measurements, were quenched with the direct forces.", "check_against_measurements": {"summary": "This method failed its check, against 20 barriers for holes by photoemission on MoS₂ and WS₂ of one or more layers. A change of insulator was 1.31 eV off (root mean square), where 0.5 was allowed and predicting no change gives 1.28. The values were 1.0 eV off, and the worst, one each of TiO₂ and ZnO, 2.5 eV. Three changes of channel on silica were 0.95 eV off, against 0.57. Six conduction edges by internal photoemission were from 0.4 eV too low to 1.4 eV too high. These figures are from before hydrogen was tethered to the anions in the melt. The channel's gap, which the barrier for electrons subtracts, is unchecked, as are the density, the permittivity and the bonds.", "properties": {}}, "caveats": ["A stack has a gap if r²SCAN gives it over 0.3 eV at its one k-point. The others are averaged in, and the mean is unsound if they are the majority.", "By our own rule, a cell is partly crystallised if its cations' strongest Bragg peak is over half a perfect crystal's. Glassy ones have 0.15 to 0.4 of it, and some lie between.", "The hybrid's gaps of these glasses can miss those of real films by about 2 eV either way. Silica's is 9.9 eV against a measured 8.9 (Afanas'ev and Stesmans, 2000).", "The quick quench leaves defects in some films, such as molecules of water, or silicon with under four anions."], "caution": "Some of these results are doubtful; see the notes after them.", "this_stack": {"electron_barrier_ev": 0.094, "hole_barrier_ev": 4.362, "r2scan_gap_at_one_k_point_ev": 0.508}, "mean_of_all_stacks": {"electron_barrier_ev": null, "hole_barrier_ev": null, "percent_with_a_gap": 46.667}, "stacks_in_the_mean": "15 of 16", "partly_crystallised": false, "strongest_bragg_peak_of_the_cations": 0.241, "closest_pair_across_without_hydrogen": {"atoms": "Te–O", "angstrom": 3.01}, "hydrogens_on_no_anion": 0, "oxygens_with_two_or_more_hydrogens": 1, "silicons_with_under_four_anions": 0, "quench_ps": 13.8, "structure_from_learned_potential": {"lattice_angstrom": [[12.271, 0.0, 0.0], [-6.135, 10.627, 0.0], [0.0, 0.0, 28.264]], "sites_fractional": [["Mo", 0.155, 0.6687, 0.0677], ["Te", 0.8215, 0.3338, 0.0031], ["Te", 0.8202, 0.3342, 0.1305], ["Mo", 0.3208, 0.0008, 0.0669], ["Te", 0.9887, 0.6677, 0.0033], ["Te", 0.9863, 0.6665, 0.1307], ["Mo", 0.1545, 0.1673, 0.0671], ["Te", 0.8224, 0.8352, 0.0032], ["Te", 0.8185, 0.8313, 0.1289], ["Mo", 0.3217, 0.5015, 0.0673], ["Te", 0.9865, 0.1662, 0.004], ["Te", 0.987, 0.1671, 0.1306], ["Mo", 0.4874, 0.8342, 0.0675], ["Te", 0.1556, 0.5034, 0.0046], ["Te", 0.1547, 0.5013, 0.1309], ["Mo", 0.4879, 0.3348, 0.0662], ["Te", 0.1547, 0.0008, 0.0033], ["Te", 0.1539, 0.0, 0.1309], ["Mo", 0.6539, 0.6664, 0.0655], ["Te", 0.32, 0.3343, 0.0032], ["Te", 0.3222, 0.3345, 0.1304], ["Mo", 0.8195, 0.0002, 0.0671], ["Te", 0.4869, 0.6687, 0.003], ["Te", 0.4895, 0.6671, 0.1301], ["Mo", 0.6546, 0.1677, 0.0669], ["Te", 0.321, 0.8337, 0.0037], ["Te", 0.3215, 0.8353, 0.1311], ["Mo", 0.8212, 0.5005, 0.0664], ["Te", 0.4879, 0.167, 0.0031], ["Te", 0.4877, 0.1684, 0.1298], ["Mo", 0.9882, 0.8341, 0.0668], ["Te", 0.6548, 0.5002, 0.0021], ["Te", 0.6546, 0.5009, 0.1295], ["Mo", 0.9875, 0.3348, 0.0673], ["Te", 0.6528, 0.9992, 0.0037], ["Te", 0.6539, 0.0014, 0.1311], ["Si", 0.7224, 0.4281, 0.8308], ["O", 0.0109, 0.1084, 0.864], ["Si", 0.1263, 0.9546, 0.3477], ["Nb", 0.0251, 0.5995, 0.2712], ["O", 0.1553, 0.8477, 0.3689], ["Nb", 0.9915, 0.8252, 0.7511], ["O", 0.3615, 0.9645, 0.2575], ["O", 0.9171, 0.0884, 0.6712], ["Si", 0.8466, 0.6815, 0.4501], ["Nb", 0.6001, 0.5949, 0.8673], ["O", 0.9569, 0.7624, 0.5663], ["O", 0.1832, 0.366, 0.3439], ["O", 0.1752, 0.3354, 0.6415], ["O", 0.873, 0.4977, 0.838], ["O", 0.8001, 0.731, 0.3041], ["O", 0.5476, 0.9024, 0.5429], ["Nb", 0.1469, 0.234, 0.4997], ["O", 0.9867, 0.9167, 0.8055], ["O", 0.0503, 0.3557, 0.9138], ["Nb", 0.5703, 0.0194, 0.4943], ["O", 0.3956, 0.9735, 0.5007], ["O", 0.7237, 0.8685, 0.6257], ["O", 0.6224, 0.9503, 0.449], ["Nb", 0.6614, 0.5867, 0.745], ["O", 0.5958, 0.1697, 0.2362], ["O", 0.197, 0.7172, 0.2569], ["O", 0.4316, 0.5277, 0.8902], ["O", 0.8392, 0.6709, 0.7374], ["O", 0.3031, 0.5847, 0.4136], ["Nb", 0.973, 0.6248, 0.544], ["O", 0.9817, 0.2468, 0.4957], ["O", 0.4564, 0.4867, 0.5252], ["O", 0.9859, 0.9811, 0.595], ["O", 0.2782, 0.7861, 0.434], ["O", 0.4092, 0.3581, 0.6141], ["Si", 0.172, 0.4775, 0.7241], ["Nb", 0.3694, 0.8162, 0.2788], ["Nb", 0.7018, 0.3608, 0.4818], ["O", 0.2197, 0.4073, 0.4812], ["O", 0.5432, 0.8701, 0.8814], ["O", 0.8683, 0.5218, 0.3229], ["Nb", 0.0404, 0.1388, 0.6276], ["O", 0.9163, 0.8951, 0.7091], ["O", 0.5414, 0.4862, 0.7002], ["O", 0.1674, 0.5576, 0.7683], ["O", 0.6983, 0.7271, 0.8994], ["O", 0.901, 0.8878, 0.2315], ["O", 0.5196, 0.7042, 0.4656], ["Si", 0.9778, 0.9559, 0.4346], ["O", 0.6231, 0.4229, 0.4405], ["O", 0.4315, 0.4539, 0.4243], ["Si", 0.0546, 0.9065, 0.5783], ["O", 0.3195, 0.2681, 0.7179], ["O", 0.9828, 0.4806, 0.231], ["O", 0.6642, 0.2777, 0.8386], ["O", 0.4034, 0.8511, 0.6952], ["O", 0.0458, 0.6448, 0.4364], ["O", 0.4518, 0.7651, 0.233], ["O", 0.5881, 0.1107, 0.7133], ["O", 0.7234, 0.695, 0.4568], ["O", 0.4364, 0.253, 0.391], ["O", 0.9649, 0.8258, 0.456], ["O", 0.9687, 0.3002, 0.8177], ["Si", 0.1314, 0.4383, 0.6263], ["Nb", 0.3983, 0.5352, 0.4744], ["O", 0.3941, 0.1472, 0.5667], ["Nb", 0.0124, 0.5558, 0.7914], ["Nb", 0.9414, 0.5255, 0.3894], ["O", 0.9147, 0.5331, 0.5924], ["O", 0.0039, 0.3606, 0.5952], ["Nb", 0.6967, 0.9759, 0.5829], ["O", 0.3104, 0.496, 0.7124], ["Nb", 0.3636, 0.3908, 0.6804], ["O", 0.1193, 0.2152, 0.5623], ["O", 0.7831, 0.1283, 0.8938], ["O", 0.7888, 0.937, 0.8323], ["O", 0.5411, 0.9657, 0.2917], ["O", 0.611, 0.1915, 0.471], ["Nb", 0.7285, 0.5534, 0.3148], ["O", 0.949, 0.6974, 0.2499], ["Si", 0.5175, 0.4014, 0.4023], ["Nb", 0.6723, 0.9873, 0.8529], ["O", 0.2282, 0.5545, 0.5918], ["Si", 0.2897, 0.8639, 0.3866], ["O", 0.1768, 0.7408, 0.557], ["O", 0.5851, 0.4796, 0.3548], ["O", 0.0509, 0.9062, 0.2989], ["Nb", 0.2089, 0.5129, 0.3555], ["O", 0.8453, 0.5845, 0.492], ["O", 0.3106, 0.2511, 0.5048], ["Si", 0.9254, 0.8072, 0.2713], ["O", 0.6735, 0.7366, 0.7132], ["O", 0.6207, 0.0195, 0.6289], ["O", 0.6741, 0.4579, 0.7812], ["O", 0.0746, 0.5493, 0.3322], ["O", 0.0419, 0.9822, 0.3832], ["O", 0.9214, 0.4698, 0.7451], ["O", 0.2588, 0.081, 0.338], ["O", 0.0645, 0.0799, 0.4662], ["O", 0.6025, 0.3666, 0.5347], ["O", 0.1576, 0.1067, 0.6592], ["Si", 0.2045, 0.005, 0.6687], ["O", 0.3085, 0.6492, 0.5059], ["Nb", 0.3105, 0.9732, 0.5556], ["O", 0.4974, 0.1568, 0.3187], ["O", 0.1263, 0.5684, 0.8589], ["Nb", 0.8973, 0.2614, 0.5443], ["Si", 0.5045, 0.0709, 0.2761], ["O", 0.1541, 0.9629, 0.5349], ["Nb", 0.1807, 0.6121, 0.4517], ["O", 0.3865, 0.0139, 0.3934], ["Nb", 0.4375, 0.3214, 0.5532], ["O", 0.1197, 0.5021, 0.6744], ["O", 0.0508, 0.7253, 0.7814], ["O", 0.3857, 0.9332, 0.6028], ["O", 0.6685, 0.4776, 0.262], ["O", 0.8729, 0.1162, 0.5845], ["Nb", 0.4656, 0.9923, 0.667], ["O", 0.8222, 0.2054, 0.745], ["O", 0.6627, 0.4813, 0.8714], ["O", 0.0802, 0.5439, 0.515], ["O", 0.6067, 0.6327, 0.8014], ["O", 0.0727, 0.4712, 0.4101], ["Nb", 0.693, 0.834, 0.468], ["O", 0.7175, 0.1208, 0.5345], ["O", 0.6276, 0.0463, 0.799], ["Si", 0.9567, 0.2347, 0.7645], ["Nb", 0.9572, 0.2285, 0.8775], ["O", 0.693, 0.9666, 0.7261], ["Si", 0.6811, 0.0858, 0.7443], ["O", 0.833, 0.3647, 0.5203], ["O", 0.1557, 0.9181, 0.6201], ["O", 0.7461, 0.886, 0.5269], ["O", 0.1376, 0.9156, 0.7143], ["O", 0.0787, 0.3274, 0.7356], ["O", 0.3341, 0.8026, 0.3454], ["O", 0.8384, 0.9381, 0.4296], ["Nb", 0.7721, 0.8984, 0.6896], ["O", 0.8211, 0.3925, 0.4208], ["Si", 0.9387, 0.0129, 0.8188], ["O", 0.3267, 0.6158, 0.3035], ["O", 0.3527, 0.0615, 0.6732], ["O", 0.849, 0.6231, 0.3981], ["Si", 0.2103, 0.6283, 0.5485], ["Si", 0.3968, 0.1288, 0.3606], ["O", 0.9574, 0.1044, 0.7746], ["H", 0.6212, 0.2567, 0.2422], ["H", 0.5423, 0.8153, 0.2323], ["H", 0.3491, 0.577, 0.2785], ["H", 0.9644, 0.9754, 0.2305], ["H", 0.4048, 0.5717, 0.9112], ["H", 0.5932, 0.2233, 0.8193], ["H", 0.0936, 0.5048, 0.8838], ["H", 0.1999, 0.5687, 0.8465]]}, "structure_after_r2scan": {"lattice_angstrom": [[12.271, 0.0, 0.0], [-6.135, 10.627, 0.0], [0.0, 0.0, 28.264]], "sites_fractional": [["Mo", 0.1107, 0.6944, 0.0616], ["Te", 0.776, 0.3566, 0.9961], ["Te", 0.7766, 0.3584, 0.1251], ["Mo", 0.2756, 0.0223, 0.0613], ["Te", 0.9428, 0.6922, 0.9974], ["Te", 0.9403, 0.6904, 0.1243], ["Mo", 0.1121, 0.1906, 0.0612], ["Te", 0.7766, 0.8597, 0.996], ["Te", 0.7714, 0.8552, 0.1242], ["Mo", 0.2736, 0.5209, 0.0601], ["Te", 0.9423, 0.1877, 0.9994], ["Te", 0.9417, 0.1902, 0.1237], ["Mo", 0.4401, 0.8576, 0.0604], ["Te", 0.1089, 0.5288, 0.9981], ["Te", 0.1099, 0.525, 0.1243], ["Mo", 0.4412, 0.3578, 0.0603], ["Te", 0.1096, 0.0229, 0.9975], ["Te", 0.1087, 0.0229, 0.1248], ["Mo", 0.6107, 0.691, 0.0589], ["Te", 0.2747, 0.3554, 0.9964], ["Te", 0.2764, 0.3579, 0.1248], ["Mo", 0.7719, 0.0206, 0.0608], ["Te", 0.4405, 0.69, 0.9969], ["Te", 0.4424, 0.6888, 0.1223], ["Mo", 0.6112, 0.1923, 0.0611], ["Te", 0.2748, 0.8579, 0.9967], ["Te", 0.2769, 0.8579, 0.1258], ["Mo", 0.7755, 0.5221, 0.0601], ["Te", 0.4425, 0.1899, 0.9976], ["Te", 0.4429, 0.1921, 0.1242], ["Mo", 0.9401, 0.8581, 0.061], ["Te", 0.6091, 0.5223, 0.9963], ["Te", 0.6095, 0.5247, 0.1234], ["Mo", 0.9419, 0.3593, 0.0606], ["Te", 0.6072, 0.0243, 0.9973], ["Te", 0.607, 0.0227, 0.1246], ["Si", 0.7339, 0.4194, 0.8304], ["O", 0.0244, 0.1085, 0.868], ["Si", 0.1294, 0.941, 0.3467], ["Nb", 0.0348, 0.5878, 0.2737], ["O", 0.1629, 0.8371, 0.3683], ["Nb", 0.0055, 0.8261, 0.7562], ["O", 0.3561, 0.9541, 0.2616], ["O", 0.9307, 0.0836, 0.6723], ["Si", 0.8563, 0.6766, 0.4524], ["Nb", 0.6041, 0.5795, 0.8713], ["O", 0.9711, 0.7553, 0.5672], ["O", 0.1983, 0.368, 0.3489], ["O", 0.1857, 0.3297, 0.6422], ["O", 0.8852, 0.4943, 0.8375], ["O", 0.8054, 0.7194, 0.3035], ["O", 0.5612, 0.8987, 0.545], ["Nb", 0.1602, 0.2272, 0.5001], ["O", 0.0015, 0.9165, 0.8102], ["O", 0.075, 0.3693, 0.9126], ["Nb", 0.5832, 0.0144, 0.4962], ["O", 0.4082, 0.9672, 0.5019], ["O", 0.7358, 0.8628, 0.6269], ["O", 0.6353, 0.9476, 0.4504], ["Nb", 0.6688, 0.5766, 0.7488], ["O", 0.5822, 0.1625, 0.2332], ["O", 0.2053, 0.7088, 0.2592], ["O", 0.4367, 0.5241, 0.8918], ["O", 0.8494, 0.6749, 0.7478], ["O", 0.3176, 0.5855, 0.4169], ["Nb", 0.9836, 0.6164, 0.5438], ["O", 0.9936, 0.2409, 0.4964], ["O", 0.4683, 0.4803, 0.5255], ["O", 0.9964, 0.9729, 0.5969], ["O", 0.2863, 0.7831, 0.4354], ["O", 0.4195, 0.353, 0.6147], ["Si", 0.1806, 0.4701, 0.7263], ["Nb", 0.3784, 0.8114, 0.2798], ["Nb", 0.7129, 0.3574, 0.4836], ["O", 0.2331, 0.4009, 0.4825], ["O", 0.5581, 0.8703, 0.8857], ["O", 0.8768, 0.5088, 0.3263], ["Nb", 0.0519, 0.1328, 0.6287], ["O", 0.928, 0.8904, 0.7116], ["O", 0.5494, 0.4793, 0.7022], ["O", 0.1793, 0.5534, 0.7698], ["O", 0.7113, 0.7181, 0.897], ["O", 0.9047, 0.8632, 0.2268], ["O", 0.5306, 0.7016, 0.4691], ["Si", 0.9876, 0.9488, 0.4352], ["O", 0.6302, 0.4125, 0.4412], ["O", 0.4468, 0.4548, 0.4238], ["Si", 0.0664, 0.8992, 0.5805], ["O", 0.3256, 0.2617, 0.7187], ["O", 0.9938, 0.4634, 0.2369], ["O", 0.6839, 0.27, 0.8362], ["O", 0.4193, 0.8499, 0.6958], ["O", 0.0526, 0.6365, 0.4439], ["O", 0.4628, 0.7624, 0.2351], ["O", 0.6034, 0.1072, 0.7149], ["O", 0.732, 0.689, 0.4569], ["O", 0.439, 0.2469, 0.3919], ["O", 0.9739, 0.8211, 0.4596], ["O", 0.9795, 0.2909, 0.8222], ["Si", 0.142, 0.4328, 0.6283], ["Nb", 0.4112, 0.531, 0.475], ["O", 0.4053, 0.1421, 0.5673], ["Nb", 0.0263, 0.5566, 0.7924], ["Nb", 0.9535, 0.5212, 0.3923], ["O", 0.9292, 0.5287, 0.5932], ["O", 0.0163, 0.3563, 0.5962], ["Nb", 0.7116, 0.9714, 0.5851], ["O", 0.3191, 0.4893, 0.7135], ["Nb", 0.3747, 0.3863, 0.6819], ["O", 0.1305, 0.2074, 0.5624], ["O", 0.7931, 0.1301, 0.8947], ["O", 0.8013, 0.9352, 0.8357], ["O", 0.5445, 0.9664, 0.29], ["O", 0.624, 0.188, 0.4739], ["Nb", 0.7404, 0.5423, 0.3129], ["O", 0.9495, 0.6763, 0.2523], ["Si", 0.5279, 0.3956, 0.4019], ["Nb", 0.685, 0.9869, 0.8563], ["O", 0.2415, 0.5525, 0.5955], ["Si", 0.299, 0.8582, 0.3867], ["O", 0.195, 0.7413, 0.5573], ["O", 0.5992, 0.4704, 0.3546], ["O", 0.055, 0.8922, 0.2977], ["Nb", 0.2256, 0.5162, 0.3582], ["O", 0.8486, 0.577, 0.4944], ["O", 0.3233, 0.2447, 0.5055], ["Si", 0.9299, 0.792, 0.2696], ["O", 0.6837, 0.728, 0.7143], ["O", 0.6363, 0.0177, 0.63], ["O", 0.6859, 0.4467, 0.7798], ["O", 0.0882, 0.5497, 0.3369], ["O", 0.0414, 0.9626, 0.3826], ["O", 0.938, 0.4749, 0.7447], ["O", 0.2596, 0.0719, 0.3394], ["O", 0.0798, 0.0759, 0.4644], ["O", 0.6157, 0.3635, 0.537], ["O", 0.171, 0.1017, 0.6594], ["Si", 0.2159, 0.9994, 0.6706], ["O", 0.3214, 0.6428, 0.5087], ["Nb", 0.3219, 0.9658, 0.5567], ["O", 0.4989, 0.1536, 0.3187], ["O", 0.1396, 0.5729, 0.8594], ["Nb", 0.9106, 0.257, 0.545], ["Si", 0.5006, 0.0669, 0.275], ["O", 0.1665, 0.9592, 0.5373], ["Nb", 0.1934, 0.6117, 0.4551], ["O", 0.3924, 0.0087, 0.3935], ["Nb", 0.4493, 0.3157, 0.5546], ["O", 0.1266, 0.4932, 0.6765], ["O", 0.0706, 0.7278, 0.7827], ["O", 0.4017, 0.9328, 0.6038], ["O", 0.6786, 0.463, 0.2612], ["O", 0.8873, 0.112, 0.5856], ["Nb", 0.4813, 0.992, 0.6686], ["O", 0.8349, 0.1997, 0.7483], ["O", 0.6687, 0.4663, 0.8702], ["O", 0.0942, 0.5384, 0.5196], ["O", 0.6058, 0.6103, 0.8035], ["O", 0.0873, 0.4721, 0.4141], ["Nb", 0.7047, 0.8297, 0.4696], ["O", 0.7318, 0.1171, 0.5358], ["O", 0.6348, 0.0356, 0.8002], ["Si", 0.9684, 0.2287, 0.7693], ["Nb", 0.9725, 0.2286, 0.8843], ["O", 0.7071, 0.9625, 0.7268], ["Si", 0.694, 0.0798, 0.7471], ["O", 0.8467, 0.3615, 0.5212], ["O", 0.1668, 0.9099, 0.6224], ["O", 0.7607, 0.8818, 0.5281], ["O", 0.1494, 0.9146, 0.7169], ["O", 0.0882, 0.3214, 0.7387], ["O", 0.3464, 0.7946, 0.3478], ["O", 0.8493, 0.9345, 0.4316], ["Nb", 0.7822, 0.8884, 0.6918], ["O", 0.8331, 0.3882, 0.4235], ["Si", 0.9515, 0.0123, 0.8237], ["O", 0.3388, 0.6104, 0.3048], ["O", 0.3647, 0.057, 0.6746], ["O", 0.8661, 0.621, 0.401], ["Si", 0.2255, 0.6261, 0.5517], ["Si", 0.3993, 0.1229, 0.3609], ["O", 0.9713, 0.0991, 0.7775], ["H", 0.6095, 0.2508, 0.2374], ["H", 0.5509, 0.8199, 0.229], ["H", 0.3609, 0.5716, 0.2797], ["H", 0.9649, 0.9508, 0.2223], ["H", 0.4155, 0.5688, 0.9151], ["H", 0.6068, 0.2127, 0.8205], ["H", 0.1107, 0.5071, 0.8839], ["H", 0.2178, 0.5818, 0.8478]]}, "definitions": "The barrier for holes is the channel's valence edge less the insulator's, and that for electrons is the insulator's conduction edge less the channel's. By our own rule, the glass's valence edge passes over one filled level for every 20 anions, which in oxides usually puts it 0.2 to 0.7 eV under the highest, and with nitrogen can put it further. Its conduction edge passes over up to as many empty levels that are spread over fewer than ten atoms.", "notes_on_the_results": {"caveats": ["The barriers rest on the dipoles of the film's faces, which the potential and the assumed amount of hydrogen set, and the standard errors leave that out. The potential feels no long-range field, and nothing keeps a film unpolarised. So a stack's barriers are for the film's middle, between faces whose own can differ by up to 1 eV in the stacks that count. An insulator that is grown on a sheet may meet it quite differently, and its screening of the sheet's gap isn't included."], "why_null": "Most of this design's stacks have no gap, so charge can cross their interfaces and pin the line-up. The mean barriers are left null, as are those of each stack with no gap."}, "run_times": ["r²SCAN and HSE06 on the channel in our DFT code, 2 runs (3 to 12 atoms): 17 to 235 s each on 16 vCPUs (AMD EPYC, Intel Xeon).", "melt and quench of the film with PET-MAD, 16 runs (154 atoms): 963 to 2,609 s each on 4 vCPUs (AMD EPYC, Intel Xeon).", "relaxation of the sheet on the film with PET-MAD and D3, 16 runs (190 atoms): 459 to 737 s each on 4 vCPUs (AMD EPYC).", "r²SCAN+rVV10 relaxation of the stack in our DFT code, 16 runs (190 atoms): 121 to 253 s each on 16 vCPUs (AMD EPYC, Intel Xeon).", "melt, quench and vibrations of the glass with PET-MAD, on its energy's gradient, 6 runs (99 atoms): 3,130 to 3,443 s each on 4 vCPUs (AMD EPYC).", "r²SCAN relaxation of the glass in our DFT code, 6 runs (99 atoms): 164 to 548 s each on 16 vCPUs (AMD EPYC, Intel Xeon).", "levels of the glass in our DFT code, once with HSE06 and twice with dielectric-dependent PBE0, 6 runs (99 atoms): 202 to 544 s each on 16 vCPUs (AMD EPYC, Intel Xeon)."]}